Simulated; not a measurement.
{"formula": "Y6Mg5Ag", "space_group": "Cmmm", "property": "orbital make-up of the electronic states", "method": {"name": "r²SCAN, with Löwdin's projections of the states", "program": "our DFT code", "known_error": "In our tests on 61 crystals, our DFT code and VASP agreed within 0.05 eV on a centre and 1 point on a share nine times in ten, but another choice of orbitals often changes a share by 10 to 60% of itself, and typically moves a centre by 0.1 eV, or by 0.3 for an early metal's d and 0.7 for a metal's p."}, "notes": ["Our DFT code projects the states on free atoms' orbitals, made orthogonal by Löwdin's method, and our own script averages over energy, so counts and shares are approximate.", "A shell's centre is the mean energy of the middle 80% of its filled states, over all its element's atoms, and its marks are the means around their 10% and 90% points. Its count includes its share of the bonds, so a formally empty shell has one too.", "Energies are from the Fermi level, and states are counted down to −12 eV, or −17 for Y 4d. A shell may have gaps between its marks, so its centre is a mean and needn't be a level. Weight in a distant band can pull a mark far out, and the centre too.", "Densities of states are of both spins, and are converged to about 5%, except beside narrow peaks and in dips. Those at the Fermi level are averaged over about 0.1 eV, so beside a steep edge they take in its tail.", "The rest of the states lies in shells that aren't named, such as most elements' outer s, or in no orbital, as between the atoms. Most metals' empty p shells aren't projected on, so their neighbours' counts and shares take in part of that weight.", "The d shell of Y is wide enough to take in part of the neighbours' states, so its weight in the filled states and at the Fermi level can be too high."], "values": {"filled_shells": {"Y 4d": {"electrons_per_atom": 2.4, "centre_eV": -1.19, "lower_mark_eV": -3.0, "upper_mark_eV": -0.2}, "Ag 4d": {"electrons_per_atom": 9.7, "centre_eV": -4.92, "lower_mark_eV": -5.0, "upper_mark_eV": -4.8}}, "states_at_the_fermi_level_per_eV_per_atom": 1.04, "mean_states_per_eV_per_atom_in_ranges_from_the_fermi_level": {"−1.5 to 0 eV": 0.79, "−0.3 to 0 eV": 1.0, "0 to 0.3 eV": 1.01, "0 to 1.5 eV": 0.83}, "shares_at_the_fermi_level_percent": {"Y 4d": 75, "Ag 4d": 1, "the rest": 24}, "states_at_the_fermi_level_per_eV_per_atom_of_its_element": {"Y 4d": 1.56, "Ag 4d": 0.12}}, "structure": {"cell": {"a": 5.356, "b": 16.077, "c": 7.537}, "sites": [["Y", "4k", 0, 0, 0.2591], ["Y", "8n", 0, 0.3378, 0.2543], ["Mg", "2b", 0.5, 0, 0], ["Mg", "4i", 0, 0.1688, 0], ["Mg", "4j", 0, 0.1734, 0.5], ["Ag", "2c", 0.5, 0, 0.5]], "relaxed_in": "r²SCAN", "starting_structure": "a calculated one from the Alexandria database"}, "ground_state": {"method": "r²SCAN", "program": "our DFT code", "energy_above_hull_meV_per_atom": 18, "magnetic_order": "none"}, "notes_on_the_results": {"notes": ["Within 1.5 eV of the Fermi level the density of states, per eV and atom and averaged over about 0.1 eV, is highest (1.12) at −0.10 eV. It stays above half of that from −1.33 to +0.72 eV. Within 1.5 eV of the Fermi level it is lowest (0.40) at the lower end of that range."]}, "run_times": {"this_property": ["Our DFT code, r²SCAN single point with density of states (12 atoms, 245 k-points, 1,521-point k-mesh for the density of states): 39 s on 16 vCPUs (AMD EPYC)."]}}